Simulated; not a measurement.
{"formula": "Cs2KCeF6", "space_group": "Fm-3m", "property": "relaxed structure and formation energy", "method": {"name": "r²SCAN+U (U = 1 eV on Ce)", "program": "dft", "known_error": "On oxides and halides of Ce and uranium in our tests, it missed measured formation enthalpies by 0.04 eV per atom on average."}, "notes": ["A learned potential took the relaxation's first steps, and DFT finished it. No distortion of lower symmetry was looked for, except any that an order of spins or orbitals brings, so the crystal may be unstable against one.", "The hull is built from a list of measured and predicted phases of these elements, in the same method. Most of those were relaxed by a learned potential and then loosely by DFT, which in a few left the potential's cell as it was.", "The energies of the metals with a U, and of O₂, F₂ and Cl₂, each have a shift that is fitted to measured formation enthalpies.", "In our tests on fluorides of Cr and Co, the method favoured the metal's higher valence by about 0.2 eV per metal atom, which bears on the energy above the hull.", "The formation energy is relative to bcc Cs, bcc K, Ce's fitted energy and F₂'s fitted energy.", "The relaxed crystal is itself among the listed phases, one from the Materials Project.", "The electrons with a U may settle in several states, and this is the lowest that a search found in this cell. The moment on Ce is the spin alone, without the orbital moment, which opposes the spin and is usually larger.", "In our tests on UO₂, CeO₂ and CeF₃, the gap in r²SCAN+U was about 1 to 3 eV too narrow (against the measured gaps in Chen and Kaltsoyannis, J. Phys. Chem. C 126, 11426, 2022; Lukens et al., Chemical Science, 2023; and Itoh et al., Journal of Luminescence, 2009).", "r²SCAN+U can choose the wrong magnetic order, or give one to a crystal that really has none."], "caution": "Some of these results are doubtful; see the notes after them.", "structure": {"cell": {"a": 9.658}, "sites": [["Cs", "8c", 0.25, 0.25, 0.25], ["K", "4a", 0, 0, 0], ["Ce", "4b", 0.5, 0.5, 0.5], ["F", "24e", 0.2633, 0, 0]], "relaxed_in": "r²SCAN+U (U = 1 eV on Ce)", "before_relaxation": {"source": "a calculated one from the Materials Project", "space_group": "Fm-3m", "cell": {"a": 9.376}, "sites": [["Cs", "8c", 0.25, 0.25, 0.25], ["K", "4a", 0, 0, 0], ["Ce", "4b", 0.5, 0.5, 0.5], ["F", "24e", 0.2598, 0, 0]]}}, "values": {"formation_energy_eV_per_atom": -3.547, "energy_above_hull_meV_per_atom": 12, "band_gap_eV": 2.27, "gap_is_direct": true, "least_direct_gap_eV": 2.27, "density_g_per_cm3": 4.12, "volume_Å3_per_atom": 22.52, "magnetic_order": "ferromagnetic", "kind_of_order_is_decided_in_this_method": false, "net_moment_μB_per_formula_unit": 1.0, "dimensions_of_bonding": 3, "is_polar": false, "nearest_neighbours_Å": {"Ce–F": 2.29, "K–F": 2.54, "Cs–F": 3.42}, "neighbours": {"Cs": "12 F at 3.42 Å [CsF₁₂ cuboctahedron]", "K": "6 F at 2.54 Å [KF₆ octahedron]", "Ce": "6 F at 2.29 Å [CeF₆ octahedron]", "F": "1 Ce at 2.29 Å, 1 K at 2.54 Å and 4 Cs at 3.42 Å"}, "lowest_mixture_of_other_formulas": [{"formula": "Cs2CeF5", "space_group": "Pnma", "share_of_atoms": 0.8, "formation_energy_eV_per_atom": -3.714, "structure_is_from": "Alexandria"}, {"formula": "KF", "space_group": "Fm-3m", "share_of_atoms": 0.2, "formation_energy_eV_per_atom": -2.939, "structure_is_from": "the Materials Project"}], "energy_above_that_mixture_meV_per_atom": 12}, "notes_on_the_results": {"notes": ["The lowest orders that were compared lie within 1 meV per magnetic atom of each other, so in this method the crystal would order only below about 10 K, if at all, unless other pairs of spins couple more strongly.", "Another structure of this formula, one from Alexandria in space group P-1, lies 10 meV per atom below the crystal. That structure has a formation energy of −3.557 eV per atom and 22.3 Å³ per atom, and is listed with 10 atoms in its primitive cell. On its own mesh of k-points, that structure's gap is 2.4 eV in r²SCAN+U (a full calculation may find another magnetic order, and a gap that differs by about 1 eV).", "The magnetic order is undecided, since the lowest states are too close to rank with confidence.", "Occupations of the f shells' natural orbitals, out of 1 for each spin, with U = 1 eV on Ce: Ce, majority 1.00, 0.03 × 3, 0.01 × 3 and minority 0.03 × 3, 0.01 × 3, 0.00.", "The band gap is direct, at Γ. Both edges of the gap belong to the majority spin. The valence bands are as high at W, to within 0.01 eV."]}, "run_times": {"relaxation_and_ground_state": ["r²SCAN+U single point, 9 runs: from 11 s (10 atoms, 4×4×4 k-mesh, light settings) to 43 s (10 atoms, 6×6×6 k-mesh, spin-polarised) on 4 vCPUs (Intel Xeon), summing to 3.5 min.", "r²SCAN+U single point (20 atoms, 108 k-points, spin-polarised): 18 s on 16 vCPUs (Intel Xeon).", "r²SCAN+U search for the lowest filling of the orbitals, 2 runs (10 atoms, 16 k-points, spin-polarised, light settings): 12 to 14 s each on 4 vCPUs (Intel Xeon).", "r²SCAN+U relaxation (10 atoms, 4×4×4 k-mesh, spin-polarised, 5 steps): 58 s on 4 vCPUs (Intel Xeon).", "r²SCAN+U single point with band energies, 2 runs (10 atoms, 6×6×6 k-mesh, spin-polarised): 40 s (bands at 21 k-points) and 41 s (bands at 12 k-points) on 4 vCPUs (Intel Xeon).", "Together these used 30 vCPU-minutes."]}}